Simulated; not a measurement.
{"formula": "SnGeO4", "space_group": "I4_1md", "property": "infrared spectrum", "method": {"name": "r²SCAN, from the harmonic vibrations at Γ and the Born charges", "program": "dft", "known_error": "In our tests of r²SCAN on 200 measured infrared and Raman lines of 41 crystals, half of the frequencies were within 1.6% and nine in ten within 7%, soft ones worst, but no intensity was compared with a measurement."}, "notes": ["By symmetry, the optical modes are 6B1 + 2B2, seen in Raman spectra alone; 5A1 + 9E, seen in both Raman and infrared spectra; and 2A2, seen in neither.", "Only a few kinds of bond are examined in naming a mode's motion, so it may also stretch others.", "The lines are at their harmonic, transverse frequencies. Stability away from Γ wasn't calculated. Intensities are areas, averaged over directions and for a mole of the formula as it's written. A relative one has the largest as 100, and is null where symmetry forbids the line. Brackets give the direction of the field that is absorbed. Only the main shares of the kinetic energy are given.", "The values leave out spin–orbit coupling.", "The remaining notes are on the crystal's structure and ground state.", "The gap of an oxide of Zn, Cd, In or tetravalent Sn in r²SCAN is often half the real one."], "caution": "Some of these results are doubtful; see the notes after them.", "structure": {"cell": {"a": 6.506, "c": 6.074}, "sites": [["Sn", "4a", 0, 0, 0], ["Ge", "4a", 0, 0, 0.497], ["O", "8b", 0, 0.1902, 0.2671], ["O", "8b", 0, 0.1944, 0.7327]], "relaxed_in": "r²SCAN", "starting_structure": "a calculated one from the Alexandria database"}, "values": {"infrared_active_lines": 14, "strongest_line_cm-1": 256, "its_intensity_km_per_mol": 1328, "total_intensity_km_per_mol": 4820, "highest_polar_longitudinal_frequency_cm-1": 785, "lines": [{"frequency_cm-1": 131, "symmetry": "E (⊥ c)", "relative_intensity": 1, "raman_active": true, "kinetic_energy": "Sn 52%, Ge 27%, O 21%"}, {"frequency_cm-1": 135, "symmetry": "B2", "relative_intensity": null, "raman_active": true, "kinetic_energy": "O 100%"}, {"frequency_cm-1": 173, "symmetry": "B1", "relative_intensity": null, "raman_active": true, "kinetic_energy": "Sn 65%, Ge 27%"}, {"frequency_cm-1": 193, "symmetry": "E (⊥ c)", "relative_intensity": 28, "raman_active": true, "kinetic_energy": "Ge 77%, Sn 18%"}, {"frequency_cm-1": 256, "symmetry": "E (⊥ c)", "relative_intensity": 100, "raman_active": true, "kinetic_energy": "O 68%, Sn 30%"}, {"frequency_cm-1": 272, "symmetry": "A2", "relative_intensity": null, "raman_active": false, "kinetic_energy": "O 100%"}, {"frequency_cm-1": 286, "symmetry": "B2", "relative_intensity": null, "raman_active": true, "kinetic_energy": "O 100%"}, {"frequency_cm-1": 286, "symmetry": "E (⊥ c)", "relative_intensity": 0, "raman_active": true, "kinetic_energy": "O 76%, Sn 23%"}, {"frequency_cm-1": 313, "symmetry": "E (⊥ c)", "relative_intensity": 3, "raman_active": true, "kinetic_energy": "Ge 54%, O 26%, Sn 20%"}, {"frequency_cm-1": 366, "symmetry": "A1 (∥ c)", "relative_intensity": 2, "raman_active": true, "kinetic_energy": "Ge 47%, Sn 47%"}, {"frequency_cm-1": 371, "symmetry": "B1", "relative_intensity": null, "raman_active": true, "kinetic_energy": "Ge 68%, Sn 30%"}, {"frequency_cm-1": 416, "symmetry": "A2", "relative_intensity": null, "raman_active": false, "kinetic_energy": "O 100%"}, {"frequency_cm-1": 466, "symmetry": "A1 (∥ c)", "relative_intensity": 95, "raman_active": true, "kinetic_energy": "O 76%, Ge 21%", "motion": "stretches Ge–O"}, {"frequency_cm-1": 467, "symmetry": "E (⊥ c)", "relative_intensity": 2, "raman_active": true, "kinetic_energy": "O 96%", "motion": "stretches Ge–O"}, {"frequency_cm-1": 532, "symmetry": "E (⊥ c)", "relative_intensity": 17, "raman_active": true, "kinetic_energy": "O 94%", "motion": "stretches Ge–O"}, {"frequency_cm-1": 539, "symmetry": "A1 (∥ c)", "relative_intensity": 30, "raman_active": true, "kinetic_energy": "O 94%", "motion": "stretches Ge–O"}, {"frequency_cm-1": 566, "symmetry": "B1", "relative_intensity": null, "raman_active": true, "kinetic_energy": "O 97%", "motion": "stretches Ge–O"}, {"frequency_cm-1": 594, "symmetry": "B1", "relative_intensity": null, "raman_active": true, "kinetic_energy": "O 94%", "motion": "stretches Ge–O"}, {"frequency_cm-1": 619, "symmetry": "E (⊥ c)", "relative_intensity": 2, "raman_active": true, "kinetic_energy": "O 97%", "motion": "stretches Ge–O"}, {"frequency_cm-1": 658, "symmetry": "A1 (∥ c)", "relative_intensity": 0, "raman_active": true, "kinetic_energy": "O 100%"}, {"frequency_cm-1": 661, "symmetry": "E (⊥ c)", "relative_intensity": 83, "raman_active": true, "kinetic_energy": "O 93%"}, {"frequency_cm-1": 717, "symmetry": "B1", "relative_intensity": null, "raman_active": true, "kinetic_energy": "O 99%", "motion": "stretches Ge–O"}, {"frequency_cm-1": 783, "symmetry": "A1 (∥ c)", "relative_intensity": 0, "raman_active": true, "kinetic_energy": "O 99%", "motion": "stretches Ge–O"}, {"frequency_cm-1": 831, "symmetry": "B1", "relative_intensity": null, "raman_active": true, "kinetic_energy": "O 100%"}]}, "ground_state": {"method": "r²SCAN", "program": "dft", "energy_above_hull_meV_per_atom": 50, "magnetic_order": "none"}, "notes_on_the_results": {"notes": ["The second strongest line, at 466 cm⁻¹, is 95% as strong as the strongest, so a small error could make them change places.", "The Born charges, as means over directions and each element's atoms, are 4.21 for Sn, 4.34 for Ge and −2.14 for O. A line's dipole needn't follow from the mean Born charges, since their principal values run from −2.91 to −1.34 for O."]}, "run_times": {"this_property": ["r²SCAN DFPT Γ-point phonons, permittivity and Born charges with their ground state (12 atoms, 5×5×5 k-mesh, further k-points of its own for the field's response): 35 s on 16 vCPUs (AMD EPYC)."]}}